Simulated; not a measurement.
{"formula": "CaSn(SO4)2", "space_group": "P-3m1", "property": "elastic stiffness", "method": {"name": "r²SCAN, from the stresses under strains of about 1% with the atoms relaxed, at 0 K", "program": "dft", "known_error": "In our tests of r²SCAN on semiconductors and insulators without moments, the bulk modulus was typically 6% from the measured one (167 crystals), and the shear modulus 4%, mostly too high (57)."}, "notes": ["The constants are the independent ones, in Voigt's notation, with x along a and y in the plane of a and b.", "The first three moduli are a polycrystal's, as Hill's means of Reuss's and Voigt's bounds, and they give the sound speeds and the Debye temperature. The hydrostatic bulk modulus is a single crystal's, in the limit of zero pressure. The minimum conductivity is Cahill's estimate of what vibrations alone would carry in the same solid fully disordered, at high temperature, and isn't the crystal's.", "An elastically stable crystal can still have unstable vibrations.", "The values leave out spin–orbit coupling.", "The remaining notes are on the crystal's structure and ground state.", "The gap in r²SCAN is typically 20 to 30% too narrow, by our tests."], "caution": "Some of these results are doubtful; see the notes after them.", "structure": {"cell": {"a": 5.252, "c": 7.446}, "sites": [["Ca", "1a", 0, 0, 0], ["Sn", "1b", 0, 0, 0.5], ["S", "2d", "1/3", "2/3", 0.1841], ["O", "2d", "1/3", "2/3", 0.9878], ["O", "6i", 0.1792, 0.8208, 0.2511]], "relaxed_in": "r²SCAN", "starting_structure": "a calculated one from the Alexandria database"}, "values": {"bulk_modulus_GPa": 65.2, "shear_modulus_GPa": 17.6, "young_modulus_GPa": 48.5, "poisson_ratio": 0.38, "elastically_stable": true, "elastic_constants_GPa": {"C11": 96.9, "C12": 51.8, "C13": 47.0, "C33": 102, "C44": 21.3, "C14": 15.7}, "density_g_per_cm3": 3.28, "hydrostatic_bulk_modulus_GPa": 65.2, "bulk_modulus_bounds_GPa": [65.2, 65.2], "shear_modulus_bounds_GPa": [12.2, 23.0], "universal_anisotropy_index": 4.4, "bulk_over_shear_modulus": 3.7, "young_moduli_along_x_y_z_GPa": [36.3, 36.3, 71.9], "linear_compressibilities_along_x_y_z_per_TPa": [5.11, 5.11, 5.12], "longitudinal_sound_speed_km_per_s": 5.2, "transverse_sound_speed_km_per_s": 2.32, "mean_sound_speed_km_per_s": 2.62, "debye_temperature_K": 317, "minimum_lattice_thermal_conductivity_W_per_m_K": 0.91}, "ground_state": {"method": "r²SCAN", "program": "dft", "energy_above_hull_meV_per_atom": 130, "magnetic_order": "none"}, "notes_on_the_results": {"notes": ["The crystal is so anisotropic that its polycrystal's shear modulus, and what follows from that, is only a rough guide."]}, "run_times": {"this_property": ["r²SCAN relaxation in a fixed cell for the elastic constants, 4 runs (12 atoms, 144 k-points): from 12 s (6 steps) to 18 s (5 steps) on 16 vCPUs (AMD EPYC), summing to 58 s.", "r²SCAN relaxation in a fixed cell for the elastic constants (12 atoms, 144 k-points, 1 step): 10 s on 4 vCPUs (Intel Xeon).", "Together these used 16 vCPU-minutes."]}}